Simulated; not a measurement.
{"series": "Sn in place of Ir at the grain boundaries of IrAl (CsCl type)", "what_changes": "the boundary", "about": "These values are gathered from the members' own records, and the series may have further members that aren't given here. A pair of members is compared in the methods that have both. The methods disagree on it if two put it in opposite orders, each by more than any stated margin, and it's otherwise too close to tell if one is within that margin. Signs are counted likewise. A percentage is null where the mean size is within the margin. Agreement between methods doesn't show that they're right.", "quantities": [{"quantity": "segregation energy, in eV: the guest's lowest form at the boundary less its lowest in the bulk, so negative where it's bound", "methods_and_checks": ["r²SCAN relaxations, from a learned potential's search, with the other methods as single points on those structures, scaled to their own lattices. They're at 0 K, with one guest in a small periodic cell. A guest is kept to its named sort of site, in the bulk too, though it may prefer another. In our tests on 6 cases in conducting compounds, twice the area moved the lowest segregation energy by 0.03 eV on average (3% of the mean size, and at most 0.05 eV), and the change in the work of separation by 0.02 eV on average (2% of the mean size, and at most 0.03 eV). Harder searches on other potentials found a form over 0.05 eV lower, in the bulk or at the boundary, in 1 of 20 random cases, and on the faces in 1 of 20. The wider cells were of NiAl, RuAl and TiN, the searches were in those, ZrN and TaN, and neither had a silicide or an antisite. Too few measurements could be compared to pass or fail our segregation energies in conducting compounds. Against the only one, a loosely measured free energy in NiAl, r²SCAN bound the guest too strongly, by 438% of the measured size."], "members": [{"member": "Σ3 (112)[1-10] symmetric tilt boundary", "r²SCAN": -1.61, "PBEsol": -1.48, "RPBE": -1.44}, {"member": "Σ5 (310)[001] symmetric tilt boundary", "r²SCAN": -2.91, "PBEsol": -2.74, "RPBE": -2.62}, {"member": "Σ3 (111)[1-10] symmetric tilt boundary", "r²SCAN": -3.19, "PBEsol": -2.9, "RPBE": -2.81}], "agreement": {"margin": 0.05, "all methods": {"on_each_member's_sign": {"agree": 3, "disagree": 0}, "on_each_pair's_order": {"agree": 3, "disagree": 0}}, "PBEsol against r²SCAN": {"on_each_member's_sign": {"agree": 3, "disagree": 0}, "on_each_pair's_order": {"agree": 3, "disagree": 0}, "mean_difference": 0.197, "mean_absolute_difference_as_percent_of_the_mean_size": 7.7, "mean_absolute_difference_in_changes_between_members_as_percent_of_their_mean_size": 10.1}, "RPBE against r²SCAN": {"on_each_member's_sign": {"agree": 3, "disagree": 0}, "on_each_pair's_order": {"agree": 3, "disagree": 0}, "mean_difference": 0.28, "mean_absolute_difference_as_percent_of_the_mean_size": 10.9, "mean_absolute_difference_in_changes_between_members_as_percent_of_their_mean_size": 13.3}}}, {"quantity": "change in the ideal work of separation, in eV for each guest, when the boundary is parted into two free faces, with the guest in its lowest form on or just under either face", "methods_and_checks": ["r²SCAN relaxations, from a learned potential's search, with the other methods as single points on those structures, scaled to their own lattices. They're at 0 K, with one guest in a small periodic cell. A guest is kept to its named sort of site, in the bulk too, though it may prefer another. In our tests on 6 cases in conducting compounds, twice the area moved the lowest segregation energy by 0.03 eV on average (3% of the mean size, and at most 0.05 eV), and the change in the work of separation by 0.02 eV on average (2% of the mean size, and at most 0.03 eV). Harder searches on other potentials found a form over 0.05 eV lower, in the bulk or at the boundary, in 1 of 20 random cases, and on the faces in 1 of 20. The wider cells were of NiAl, RuAl and TiN, the searches were in those, ZrN and TaN, and neither had a silicide or an antisite. Too few measurements could be compared to pass or fail our changes to cohesion in conducting compounds. r²SCAN had the right sign for 0 of 2 guests that mechanical tests find to strengthen NiAl's boundaries, or for 2 of 2 with the guest left where the cut finds it. No other compound was checked."], "members": [{"member": "Σ3 (112)[1-10] symmetric tilt boundary", "r²SCAN": -4.74, "PBEsol": -4.51, "RPBE": -4.25}, {"member": "Σ5 (310)[001] symmetric tilt boundary", "r²SCAN": -2.7, "PBEsol": -2.56, "RPBE": -2.45}, {"member": "Σ3 (111)[1-10] symmetric tilt boundary", "note": "Relaxed again without the guest, the host of the form that the cut leaves ends in another form, 0.33 eV below the clean parted cell in r²SCAN. The guest's energies there count from that host. If it takes that form only once the guest has gone, they're too high by as much. In r²SCAN, on the faces, the cell without the guest is magnetic, which may be an artefact. So its faces are metastable, and the value of a guest that disturbs them is unsure by up to about 0.3 eV.", "r²SCAN": -3.7, "PBEsol": -3.71, "RPBE": -3.45}], "agreement": {"margin": 0.05, "all methods": {"on_each_member's_sign": {"agree": 3, "disagree": 0}, "on_each_pair's_order": {"agree": 3, "disagree": 0}}, "PBEsol against r²SCAN": {"on_each_member's_sign": {"agree": 3, "disagree": 0}, "on_each_pair's_order": {"agree": 3, "disagree": 0}, "mean_difference": 0.12, "mean_absolute_difference_as_percent_of_the_mean_size": 3.4, "mean_absolute_difference_in_changes_between_members_as_percent_of_their_mean_size": 11.8}, "RPBE against r²SCAN": {"on_each_member's_sign": {"agree": 3, "disagree": 0}, "on_each_pair's_order": {"agree": 3, "disagree": 0}, "mean_difference": 0.33, "mean_absolute_difference_as_percent_of_the_mean_size": 8.9, "mean_absolute_difference_in_changes_between_members_as_percent_of_their_mean_size": 11.8}}}]}